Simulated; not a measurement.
{"formula": "Lu2O2Se", "space_group": "P6_3/mmc", "property": "band gap", "method": {"name": "HSE06, without phonons or spin–orbit coupling, but for the values that name the coupling", "program": "dft", "known_error": "In our tests on 150 semiconductors to which it gave 1 to 4 eV, HSE06 missed the measured gap by 0.3 eV on average, and was up to about 1 eV too narrow in ionic ones."}, "notes": ["The change that spin–orbit coupling makes to the gap is from HSE06 made self-consistent with it.", "In our tests on 16 gaps under 4 eV, HSE06 with the coupling was 0.2 eV narrower than measured on average, and it can be 1 eV narrower in an ionic crystal."], "values": {"band_gap_eV": 2.98, "gap_type": "direct", "valence_top_at": "Γ", "conduction_bottom_at": "Γ", "least_direct_gap_eV": 2.98, "band_gap_with_spin_orbit_eV": 2.81, "least_direct_gap_with_spin_orbit_eV": 2.81}, "structure": {"cell": {"a": 3.739, "c": 13.391}, "sites": [["Lu", "4f", "1/3", "2/3", 0.1041], ["O", "4f", "1/3", "2/3", 0.5632], ["Se", "2b", 0, 0, 0.25]], "relaxed_in": "r²SCAN", "starting_structure": "a calculated one from the Alexandria database"}, "ground_state": {"method": "r²SCAN", "program": "dft", "energy_above_hull_meV_per_atom": 0, "band_gap_eV": 2.46, "magnetic_order": "none"}, "run_times": {"this_property": ["HSE06 single point (10 atoms, 72 k-points): 10 s on 16 vCPUs (Intel Xeon).", "r²SCAN+SOC single point with band energies (10 atoms, 54 k-points, with a search for the band edges over many further k-points): 11 s on 16 vCPUs (Intel Xeon).", "HSE06+SOC single point (10 atoms, 72 k-points): 3.2 min on 16 vCPUs (Intel Xeon).", "Together these used 57 vCPU-minutes."]}}